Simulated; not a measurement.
{"formula": "Sc5Ga2Te", "space_group": "I4/mcm", "property": "electric field gradients and quadrupole couplings", "method": {"name": "r²SCAN", "program": "dft", "known_error": "In our tests on 74 crystals, none a known magnet or with a U, 83 quadrupole couplings lay typically 10% from the measured ones, but small ones can be far off, and in four salts with nearly degenerate d orbitals Fe's Mössbauer splittings were mostly 1.6 to 3 times too large."}, "notes": ["The gradients are for atoms at rest. Vzz is the tensor's principal value of largest size. A coupling is the size of eQVzz/h, for the isotope's tabulated quadrupole moment Q (Stone, IAEA, INDC(NDS)-0833, 2021). A site's number counts its element's sites in the structure's order.", "Spin–orbit coupling is left out, which can move the gradients at and beside Te. In our tests it moved some heavy elements' by next to nothing, and Bi's in Bi₂Se₃ by over half.", "The gradients are those of the magnetic state, whose order, uneven filling of the orbitals or slight distortion can give a site a gradient or an asymmetry that the structure's symmetry forbids. Where it makes a site's atoms differ, the largest is given. An NQR line leaves out the hyperfine field of that order, which would split it.", "The remaining notes are on the crystal's structure and ground state.", "r²SCAN can give a metal moments that are too large, or that the real one lacks, and can choose the wrong order."], "caution": "Some of these results are doubtful; see the notes after them.", "values": {"sites": {"Sc1": {"Vzz_1e21_V_per_m2": 7.05, "asymmetry": 0.0, "isotope": "45Sc", "quadrupole_coupling_size_MHz": 37.5, "highest_NQR_line_MHz": 8.04}, "Sc2": {"Vzz_1e21_V_per_m2": 1.91, "asymmetry": 0.14, "isotope": "45Sc", "quadrupole_coupling_size_MHz": 10.2, "highest_NQR_line_MHz": 2.17}, "Ga": {"Vzz_1e21_V_per_m2": 4.92, "asymmetry": 0.48, "Vzz_axis": "at right angles to c (towards a neighbouring Ga)", "isotope": "69Ga", "quadrupole_coupling_size_MHz": 20.3, "highest_NQR_line_MHz": 10.5}, "Te": {"Vzz_1e21_V_per_m2": 4.63, "asymmetry": 0.0}}}, "structure": {"cell": {"a": 7.279, "c": 12.985}, "sites": [["Sc", "4c", 0, 0, 0], ["Sc", "16l", 0.1625, 0.6625, 0.1439], ["Ga", "8h", 0.3684, 0.8684, 0], ["Te", "4a", 0, 0, 0.25]], "relaxed_in": "r²SCAN", "starting_structure": "a calculated one from the Alexandria database"}, "ground_state": {"method": "r²SCAN", "program": "dft", "energy_above_hull_meV_per_atom": 28, "magnetic_order": "ferromagnetic"}, "notes_on_the_results": {"notes": ["By Löwdin's projections, Ga's p orbital along the axis of Vzz holds 0.83 electrons, and the two across it 1.05 each on average. These counts move charge from anions to cations, so they compare only between sites with like neighbours, and to about 0.03 electron. In our tests such counts followed large changes of a gradient, but not always those of about 10%.", "At Sc1, Sc2 and Te, a coarser mesh of k-points may change the gradient by up to a quarter, or by 0.04 × 10²¹ V/m² where it is small."]}, "run_times": {"this_property": ["r²SCAN single point with electric field gradients, 2 runs (16 atoms, spin-polarised): 14 s (245 k-points) and 23 s (600 k-points) on 16 vCPUs (AMD EPYC).", "r²SCAN single point (16 atoms, 245 k-points, spin-polarised): 62 s on 16 vCPUs (Intel Xeon).", "Together these used 26 vCPU-minutes."]}}